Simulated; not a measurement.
{"series": "IrCl(CO)3* → Ir(CO)3* + Cl* on IrSi(011)", "what_changes": "the layer that covers the face", "about": "These values are gathered from the members' own records, and the series may have further members that aren't given here. A pair of members is compared in the methods that have both. The methods disagree on it if two put it in opposite orders, each by more than any stated margin, and it's otherwise too close to tell if one is within that margin. Signs are counted likewise. A percentage is null where the mean size is within the margin. Agreement between methods doesn't show that they're right.", "quantities": [{"quantity": "the top above the free molecule, in eV", "methods_and_checks": ["Plane-wave PAW DFT. rev-vdW-DF2 made the structures and vibrations, from starts that learned potentials proposed, and r²SCAN+rVV10, optB88-vdW and RPBE are single points on those structures. optB88-vdW is close kin to rev-vdW-DF2, so their agreement shows little. RPBE has no dispersion, so it binds large fragments too weakly, to the slab and to each other. A star marks what is adsorbed. Energies are electronic, with no zero-point energy unless they say so. PET-MAD ran with D3 dispersion. A covered cell keeps its whole layer, and no barrier to getting through that is counted. Against 15 barriers of small molecules on Ru, Rh, Ir and NiAl, derived from measurements (three are those of functionals that match molecular beams, one of them RPBE), the mean absolute error was 0.41 eV (46% of the mean size) in rev-vdW-DF2, 0.50 (55%) in r²SCAN+rVV10, 0.35 (39%) in optB88-vdW and 0.16 (18%) in RPBE. On average rev-vdW-DF2 put the 7 from the gas 0.56 eV (77%) too low, the 5 splittings on the surface 0.29 eV (31%) too low and the 3 recombinations 0.28 eV (22%) too high. In rev-vdW-DF2, 29 differences between them of over 0.2 eV (0.87 on average) were 58% off, and 86% had the right sign. So rev-vdW-DF2 missed our pass mark (0.2 eV and 25%, with differences under 50% off and 85% right in sign). RPBE met it. Trends between faces are barely tested. No measured case had a halogen, a precursor or a large ligand, or was on Mo or a silicide. That check is of clean faces. Among spectators only two values were checked, water's binding among O on Ru and CO's barrier to burning among O on Rh (with 0.44 of a layer, against the measured 0.5), and the mean absolute error was 0.18 eV (20% of the mean size) in rev-vdW-DF2, 0.33 (37%) in r²SCAN+rVV10, 0.18 (21%) in optB88-vdW and 0.27 (30%) in RPBE. These are too few for a pass."], "members": [{"member": "none", "rev-vdW-DF2": -2.67, "r²SCAN+rVV10": -3.17, "optB88-vdW": -2.44, "RPBE": -1.03}, {"member": "N(CH3)2*, 6 in the cell, or 3.8 a nm²", "note": "Its own record lists doubts.", "rev-vdW-DF2": -2.25, "r²SCAN+rVV10": -2.84, "optB88-vdW": -2.18, "RPBE": 0.53}, {"member": "CH3*, 12 in the cell, or 7.6 a nm²", "note": "Its own record lists doubts. ", "rev-vdW-DF2": 0.41, "r²SCAN+rVV10": 0.08, "optB88-vdW": 0.73, "RPBE": 3.43}, {"member": "Cl*, 12 in the cell, or 7.6 a nm²", "note": "Its own record lists doubts. ", "rev-vdW-DF2": 0.14, "r²SCAN+rVV10": -0.15, "optB88-vdW": 0.31, "RPBE": 3.03}, {"member": "I*, 12 in the cell, or 7.6 a nm²", "note": "Its own record lists doubts. ", "rev-vdW-DF2": 1.65, "r²SCAN+rVV10": 1.54, "optB88-vdW": 1.88, "RPBE": 3.91}, {"member": "Si*, 12 in the cell, or 7.6 a nm²", "note": "On the lowest proposed path DFT found no saddle, and its start relaxed straight to the products. Its own record lists doubts.", "rev-vdW-DF2": -2.97, "r²SCAN+rVV10": -3.38, "optB88-vdW": -2.99, "RPBE": -1.59}, {"member": "H*, 16 in the cell, or 10.2 a nm²", "note": "Its own record lists doubts. ", "rev-vdW-DF2": -1.67, "r²SCAN+rVV10": -2.03, "optB88-vdW": -1.3, "RPBE": 0.29}, {"member": "Ir*, 30 in the cell, or 19.1 a nm²", "note": "Its own record lists doubts.", "rev-vdW-DF2": -3.45, "r²SCAN+rVV10": -3.91, "optB88-vdW": -3.33, "RPBE": -1.49}], "agreement": {"margin": 0.05, "all methods but RPBE": {"on_each_member's_sign": {"agree": 7, "disagree": 1}, "on_each_pair's_order": {"agree": 28, "disagree": 0}}, "all methods": {"on_each_member's_sign": {"agree": 5, "disagree": 3}, "on_each_pair's_order": {"agree": 26, "disagree": 2}}, "r²SCAN+rVV10 against rev-vdW-DF2": {"on_each_member's_sign": {"agree": 7, "disagree": 1}, "on_each_pair's_order": {"agree": 28, "disagree": 0}, "mean_difference": -0.381, "mean_absolute_difference_as_percent_of_the_mean_size": 20.1, "mean_absolute_difference_in_changes_between_members_as_percent_of_their_mean_size": 7.9}, "optB88-vdW against rev-vdW-DF2": {"on_each_member's_sign": {"agree": 8, "disagree": 0}, "on_each_pair's_order": {"agree": 28, "disagree": 0}, "mean_difference": 0.186, "mean_absolute_difference_as_percent_of_the_mean_size": 10.1, "mean_absolute_difference_in_changes_between_members_as_percent_of_their_mean_size": 7.1}, "RPBE against rev-vdW-DF2": {"on_each_member's_sign": {"agree": 6, "disagree": 2}, "on_each_pair's_order": {"agree": 26, "disagree": 2}, "mean_difference": 2.24, "mean_absolute_difference_as_percent_of_the_mean_size": 117.6, "mean_absolute_difference_in_changes_between_members_as_percent_of_their_mean_size": 33.3}}}]}